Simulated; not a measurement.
{"material": "amorphous Al₁O₁.₂₉N₀.₁₄ on InGaAs₂", "family": "amorphous insulators on silicon, germanium and other cubic channels", "design": {"channel": "InGaAs2", "host": "Al", "guest": "Al", "share": 0.3, "nitrogen": 0.1}, "what": "one periodic stack of amorphous Al₁O₁.₂₉N₀.₁₄ and InGaAs₂(001), with two interfaces", "formula": "Al71Ga24In24As40N11O102", "method": "A stack is periodic, with two abrupt interfaces on InGaAs₂(001), and has no native oxide, interlayer, hydrogen or fixed charge. Both of the channel's faces end in Ga and In. The insulator has just enough extra anions to take the electrons of the faces' cut bonds. The channel is an unstrained, ordered cell of eight atoms, and not a random alloy. The insulator was melted and quenched between the faces by the learned potential PET-MAD, with every mass set to 25 u, under restraints that keep the channel whole, its back bonds free of anions, the anions apart and the film unpolarised. Then r²SCAN relaxed it for up to about eight steps at one k-point, with the channel's inner planes held, and lined up the two sides by the potentials at their atoms. The insulator's edges are medians over 6 cells of the glass alone, which PET-MAD quenched and r²SCAN relaxed. They are from PBE0 with 1/ε∞ of exact exchange, in one snapshot of PET-MAD's zero-point and 300 K vibrations. The channel's edges are HSE06's at r²SCAN's lattice, with the valence edge raised as spin–orbit coupling raises r²SCAN's. The code is our DFT code, but for the channel's lattice and spin–orbit shift and the glass's ε∞, which are VASP's.", "check_against_measurements": {"summary": "This method failed its check, against internal photoemission from one group on 12 channels and photoemission from seven groups on silicon. Between channels, a change in the insulator's conduction edge over the channel's valence edge was 0.68 eV off (root mean square), where 0.5 was allowed and predicting no change gives 0.70. A change of insulator was 0.69 eV off for electrons, against 0.64, and 0.87 for holes, against 0.92. Without silica, both were about twice as far off as predicting no change. Against internal photoemission, the conduction edges of insulators other than silica lay 0.5 eV too low on silicon, on average, and 0.5 eV too high on germanium. Barriers for holes were 0.7 eV too high on average, and Al₂O₃'s and HfO₂'s on silicon 0.9 to 2.3 eV too high. Nine of the alloy channels weren't compared, SiGe among them. The channel's gap, which the barrier for electrons subtracts, is unchecked, as are the density, the permittivity and the bonds.", "properties": {}}, "caveats": ["The potential feels no long-range field, and it sets where the ions near the interface end up, and so the interface's dipole. Melting eight pairs again in r²SCAN moved their mean barriers by up to 0.7 eV, and the standard errors leave that out.", "A stack has a gap if r²SCAN gives it over 0.3 eV at its one k-point. The others are averaged in, and the mean is unsound if they are the majority.", "By our own rule, a cell is partly crystallised if its cations' strongest Bragg peak is over half a perfect crystal's. Glassy ones have 0.15 to 0.4 of it, and some lie between.", "The hybrid's gaps of these glasses can miss those of real films by about 2 eV either way. Silica's is 9.9 eV against a measured 8.9 (Afanas'ev and Stesmans, 2000)."], "against_photoemission": "This very pair wasn't compared. In the check's Al₂O₃ on InGaAs₂, the insulator's conduction edge over the channel's valence edge is 0.27 eV below one group's measured value, and the barrier for holes is 1.33 eV above what follows from that group's gap of the insulator. Nitrogen moves the valence edge, and this design may miss by another amount.", "this_stack": {"electron_barrier_ev": 2.326, "hole_barrier_ev": 3.634, "r2scan_gap_at_one_k_point_ev": 1.239}, "mean_of_all_stacks": {"electron_barrier_ev": 2.822, "hole_barrier_ev": 3.137, "percent_with_a_gap": 100.0}, "partly_crystallised": false, "strongest_bragg_peak_of_the_cations": 0.199, "mean_atom_of_the_channel_faces": {"bonds_to_insulator_anions": 2.25, "bonds_to_insulator_cations": 0.438, "bonds_along_the_face": 0.0, "share_with_under_four_bonds": 0.062}, "largest_force_left_ev_angstrom": 0.053, "quench_ps": 13.8, "structure_from_learned_potential": {"lattice_angstrom": [[11.782, 0.0, 0.0], [0.0, 11.782, 0.0], [0.0, 0.0, 32.167]], "sites_fractional": [["Ga", 0.0565, 0.0307, 0.4533], ["In", 0.2501, 0.2694, 0.4571], ["Ga", 0.0455, 0.5056, 0.4443], ["In", 0.2607, 0.7376, 0.4765], ["Ga", 0.5225, 0.0415, 0.4596], ["In", 0.7778, 0.2414, 0.4704], ["Ga", 0.5477, 0.5348, 0.4578], ["In", 0.7601, 0.7571, 0.4572], ["As", 0.1364, 0.3732, 0.3984], ["As", 0.3983, 0.1487, 0.4124], ["As", 0.1421, 0.87, 0.4152], ["As", 0.3997, 0.6409, 0.4182], ["As", 0.6413, 0.3786, 0.4189], ["As", 0.9044, 0.1338, 0.4133], ["As", 0.6247, 0.8926, 0.4155], ["As", 0.8963, 0.6293, 0.4126], ["Ga", 0.0021, 0.2525, 0.3625], ["In", 0.2624, 0.0089, 0.3682], ["Ga", 0.011, 0.7592, 0.3676], ["In", 0.2716, 0.5211, 0.3649], ["Ga", 0.5124, 0.2633, 0.3668], ["In", 0.7602, 0.0091, 0.3672], ["Ga", 0.5082, 0.7629, 0.3686], ["In", 0.7586, 0.5058, 0.367], ["As", 0.1151, 0.125, 0.3205], ["As", 0.385, 0.375, 0.3205], ["As", 0.1151, 0.625, 0.3205], ["As", 0.385, 0.875, 0.3205], ["As", 0.6151, 0.125, 0.3205], ["As", 0.885, 0.375, 0.3205], ["As", 0.6151, 0.625, 0.3205], ["As", 0.885, 0.875, 0.3205], ["Ga", 0.0, 0.0, 0.2747], ["In", 0.25, 0.25, 0.2747], ["Ga", 0.0, 0.5, 0.2747], ["In", 0.25, 0.75, 0.2747], ["Ga", 0.5, 0.0, 0.2747], ["In", 0.75, 0.25, 0.2747], ["Ga", 0.5, 0.5, 0.2747], ["In", 0.75, 0.75, 0.2747], ["As", 0.1151, 0.375, 0.2289], ["As", 0.385, 0.125, 0.2289], ["As", 0.1151, 0.875, 0.2289], ["As", 0.385, 0.625, 0.2289], ["As", 0.6151, 0.375, 0.2289], ["As", 0.885, 0.125, 0.2289], ["As", 0.6151, 0.875, 0.2289], ["As", 0.885, 0.625, 0.2289], ["Ga", 0.0, 0.25, 0.1831], ["In", 0.25, 0.0, 0.1831], ["Ga", 0.0, 0.75, 0.1831], ["In", 0.25, 0.5, 0.1831], ["Ga", 0.5, 0.25, 0.1831], ["In", 0.75, 0.0, 0.1831], ["Ga", 0.5, 0.75, 0.1831], ["In", 0.75, 0.5, 0.1831], ["As", 0.1151, 0.125, 0.1373], ["As", 0.385, 0.375, 0.1373], ["As", 0.1151, 0.625, 0.1373], ["As", 0.385, 0.875, 0.1373], ["As", 0.6151, 0.125, 0.1373], ["As", 0.885, 0.375, 0.1373], ["As", 0.6151, 0.625, 0.1373], ["As", 0.885, 0.875, 0.1373], ["Ga", 0.0068, 0.9945, 0.0933], ["In", 0.2406, 0.2627, 0.0904], ["Ga", 0.9943, 0.5021, 0.0894], ["In", 0.2459, 0.7585, 0.0907], ["Ga", 0.4905, 0.0045, 0.0925], ["In", 0.7447, 0.2588, 0.091], ["Ga", 0.4993, 0.5037, 0.0896], ["In", 0.757, 0.7375, 0.0895], ["As", 0.0888, 0.3657, 0.0454], ["As", 0.3812, 0.1351, 0.0449], ["As", 0.12, 0.8881, 0.0406], ["As", 0.3735, 0.6254, 0.0447], ["As", 0.6165, 0.3804, 0.0392], ["As", 0.8763, 0.1106, 0.0538], ["As", 0.5911, 0.8551, 0.053], ["As", 0.876, 0.6143, 0.0355], ["Ga", 0.9604, 0.1942, 0.993], ["In", 0.2284, 0.0529, 0.9945], ["Ga", 0.0076, 0.7487, 0.9985], ["In", 0.2135, 0.5099, 0.0075], ["Ga", 0.5186, 0.2322, 0.9982], ["In", 0.7262, 0.9864, 0.0165], ["Ga", 0.4775, 0.754, 0.9997], ["In", 0.7471, 0.4495, 0.9736], ["Al", 0.7537, 0.7076, 0.6154], ["O", 0.1274, 0.0459, 0.876], ["O", 0.7429, 0.584, 0.8572], ["O", 0.9682, 0.2386, 0.6888], ["O", 0.6058, 0.4811, 0.9259], ["Al", 0.6092, 0.3016, 0.808], ["O", 0.1319, 0.5119, 0.5598], ["O", 0.8466, 0.8181, 0.6019], ["O", 0.722, 0.6811, 0.9259], ["Al", 0.9754, 0.4531, 0.765], ["Al", 0.356, 0.9023, 0.8141], ["Al", 0.3622, 0.6128, 0.5798], ["O", 0.297, 0.1051, 0.5599], ["Al", 0.9079, 0.0686, 0.5393], ["O", 0.9327, 0.3955, 0.5531], ["O", 0.4764, 0.2562, 0.7773], ["Al", 0.6177, 0.6001, 0.8927], ["O", 0.2083, 0.8891, 0.5173], ["O", 0.8461, 0.4293, 0.8994], ["O", 0.4065, 0.4649, 0.5859], ["N", 0.9856, 0.5109, 0.7043], ["O", 0.9693, 0.475, 0.8242], ["O", 0.2431, 0.6924, 0.598], ["Al", 0.2147, 0.2025, 0.5917], ["O", 0.7475, 0.3628, 0.8134], ["Al", 0.8641, 0.1381, 0.906], ["Al", 0.8319, 0.9872, 0.682], ["Al", 0.7019, 0.5343, 0.6769], ["Al", 0.1365, 0.4659, 0.703], ["Al", 0.4541, 0.4618, 0.6414], ["O", 0.4915, 0.6896, 0.5699], ["Al", 0.3949, 0.1515, 0.8007], ["O", 0.6453, 0.1498, 0.82], ["O", 0.4165, 0.0142, 0.7824], ["O", 0.1449, 0.5985, 0.4732], ["Al", 0.4737, 0.6689, 0.7776], ["O", 0.576, 0.9237, 0.7146], ["O", 0.0756, 0.4428, 0.933], ["O", 0.3491, 0.0669, 0.6571], ["Al", 0.1093, 0.6452, 0.5825], ["Al", 0.2361, 0.5124, 0.7783], ["N", 0.4071, 0.1629, 0.8566], ["Al", 0.7279, 0.0551, 0.7895], ["O", 0.1277, 0.633, 0.7998], ["O", 0.2734, 0.4238, 0.8217], ["O", 0.5061, 0.2625, 0.9433], ["Al", 0.0676, 0.0028, 0.7436], ["O", 0.248, 0.7579, 0.6853], ["Al", 0.3712, 0.2083, 0.6719], ["O", 0.2026, 0.2821, 0.8914], ["Al", 0.8745, 0.9408, 0.9403], ["Al", 0.5951, 0.6266, 0.536], ["O", 0.7783, 0.9966, 0.5454], ["Al", 0.8242, 0.4545, 0.8459], ["O", 0.6298, 0.1375, 0.4873], ["O", 0.0578, 0.1456, 0.7605], ["Al", 0.5152, 0.3053, 0.7262], ["Al", 0.6526, 0.793, 0.6966], ["N", 0.1998, 0.5622, 0.8828], ["O", 0.95, 0.8218, 0.9527], ["O", 0.9447, 0.9767, 0.6475], ["O", 0.6266, 0.6568, 0.4829], ["N", 0.0359, 0.8418, 0.7498], ["Al", 0.1051, 0.7826, 0.7952], ["O", 0.827, 0.5256, 0.769], ["Al", 0.1759, 0.9205, 0.8589], ["O", 0.6456, 0.9268, 0.7982], ["Al", 0.1388, 0.1562, 0.9124], ["O", 0.2135, 0.8888, 0.8033], ["Al", 0.0661, 0.8921, 0.5352], ["O", 0.1327, 0.3871, 0.6541], ["Al", 0.3003, 0.2912, 0.8493], ["Al", 0.9072, 0.3812, 0.6803], ["N", 0.3423, 0.8946, 0.8714], ["O", 0.09, 0.3944, 0.4879], ["O", 0.7901, 0.859, 0.7067], ["O", 0.8122, 0.6096, 0.6494], ["O", 0.4648, 0.6275, 0.8761], ["O", 0.8938, 0.9979, 0.8883], ["O", 0.4098, 0.8515, 0.6238], ["Al", 0.8362, 0.6741, 0.8885], ["O", 0.7265, 0.2933, 0.5402], ["O", 0.9351, 0.1961, 0.5084], ["N", 0.4972, 0.7851, 0.9455], ["O", 0.4489, 0.812, 0.7897], ["O", 0.6173, 0.6738, 0.7962], ["O", 0.597, 0.4888, 0.6449], ["Al", 0.6878, 0.795, 0.825], ["Al", 0.6444, 0.8134, 0.9284], ["O", 0.0244, 0.5728, 0.6185], ["O", 0.986, 0.9759, 0.5001], ["O", 0.8139, 0.8017, 0.8604], ["Al", 0.7654, 0.8437, 0.5529], ["O", 0.8628, 0.9765, 0.8002], ["Al", 0.5094, 0.3738, 0.909], ["O", 0.2329, 0.2266, 0.7068], ["O", 0.28, 0.0792, 0.9334], ["O", 0.5718, 0.3192, 0.8619], ["O", 0.0465, 0.7746, 0.5686], ["O", 0.6873, 0.6505, 0.7148], ["Al", 0.2773, 0.8019, 0.632], ["O", 0.4263, 0.3583, 0.6843], ["Al", 0.1152, 0.8261, 0.696], ["O", 0.1608, 0.8966, 0.6309], ["Al", 0.706, 0.0375, 0.5944], ["O", 0.6364, 0.8953, 0.5813], ["O", 0.0102, 0.7608, 0.6631], ["Al", 0.573, 0.1654, 0.8708], ["Al", 0.1691, 0.2514, 0.7593], ["O", 0.896, 0.3193, 0.7558], ["Al", 0.5261, 0.9218, 0.7656], ["N", 0.8577, 0.1511, 0.5916], ["Al", 0.2106, 0.0237, 0.6558], ["O", 0.8849, 0.324, 0.9709], ["Al", 0.9578, 0.6181, 0.664], ["O", 0.2517, 0.5514, 0.7227], ["O", 0.114, 0.6495, 0.9736], ["Al", 0.2026, 0.5013, 0.5114], ["Al", 0.0732, 0.5668, 0.8465], ["O", 0.9818, 0.6333, 0.888], ["O", 0.164, 0.9728, 0.7048], ["O", 0.6255, 0.1169, 0.9896], ["O", 0.3079, 0.39, 0.5032], ["Al", 0.036, 0.4282, 0.5966], ["N", 0.1265, 0.4009, 0.7568], ["O", 0.4638, 0.6749, 0.7244], ["Al", 0.4276, 0.4041, 0.5362], ["Al", 0.629, 0.074, 0.6994], ["Al", 0.9836, 0.0925, 0.6159], ["N", 0.7431, 0.1176, 0.7366], ["O", 0.9048, 0.3741, 0.6257], ["O", 0.7684, 0.4124, 0.6984], ["O", 0.7084, 0.0339, 0.6532], ["Al", 0.2812, 0.0232, 0.5122], ["Al", 0.0231, 0.3093, 0.5245], ["O", 0.9823, 0.226, 0.9001], ["O", 0.0159, 0.9897, 0.5743], ["Al", 0.3427, 0.5382, 0.8546], ["O", 0.5179, 0.1742, 0.6975], ["O", 0.5968, 0.8, 0.8728], ["N", 0.7217, 0.9307, 0.9502], ["O", 0.1167, 0.2913, 0.5678], ["O", 0.9281, 0.0199, 0.7237], ["O", 0.8059, 0.766, 0.7827], ["O", 0.3499, 0.2489, 0.6156], ["Al", 0.2305, 0.418, 0.9155], ["Al", 0.9563, 0.3594, 0.9237], ["Al", 0.1139, 0.2469, 0.6719], ["O", 0.5314, 0.0424, 0.9052], ["Al", 0.7635, 0.3922, 0.7558], ["O", 0.047, 0.8394, 0.8437], ["Al", 0.4296, 0.1601, 0.5805], ["O", 0.7151, 0.1556, 0.9021], ["Al", 0.8782, 0.8726, 0.7537], ["Al", 0.6108, 0.204, 0.5358], ["O", 0.4198, 0.9986, 0.4982], ["Al", 0.5345, 0.8053, 0.6039], ["O", 0.2574, 0.2087, 0.7997], ["Al", 0.3444, 0.6444, 0.6956], ["O", 0.6323, 0.7573, 0.6443], ["O", 0.8851, 0.085, 0.958], ["Al", 0.8384, 0.3022, 0.5799], ["O", 0.7091, 0.6794, 0.5651], ["Al", 0.9932, 0.8573, 0.6157], ["Al", 0.0929, 0.5924, 0.9244], ["O", 0.3093, 0.6114, 0.5256], ["O", 0.3611, 0.5962, 0.8007], ["O", 0.5338, 0.4941, 0.5162], ["O", 0.3006, 0.4385, 0.9616], ["Al", 0.448, 0.7788, 0.891], ["N", 0.1257, 0.1393, 0.6324], ["O", 0.4737, 0.263, 0.5413], ["O", 0.5788, 0.1211, 0.582], ["O", 0.3774, 0.4103, 0.8857], ["Al", 0.908, 0.1754, 0.7363], ["Al", 0.3812, 0.0467, 0.8951], ["O", 0.1835, 0.1099, 0.4813], ["Al", 0.7407, 0.6425, 0.7655], ["O", 0.6152, 0.3832, 0.7548], ["Al", 0.9122, 0.9085, 0.8465], ["Al", 0.6457, 0.0657, 0.9391], ["O", 0.102, 0.1627, 0.9685], ["O", 0.3786, 0.5893, 0.647], ["O", 0.8363, 0.7976, 0.5096]]}, "structure_after_r2scan": {"lattice_angstrom": [[11.782, 0.0, 0.0], [0.0, 11.782, 0.0], [0.0, 0.0, 32.167]], "sites_fractional": [["Ga", 0.0372, 0.0193, 0.4501], ["In", 0.2371, 0.2505, 0.456], ["Ga", 0.0324, 0.4919, 0.4431], ["In", 0.2417, 0.7234, 0.4778], ["Ga", 0.501, 0.0204, 0.4599], ["In", 0.7553, 0.2279, 0.4685], ["Ga", 0.5374, 0.5273, 0.4567], ["In", 0.7641, 0.7449, 0.4618], ["As", 0.1332, 0.3659, 0.398], ["As", 0.3906, 0.1384, 0.4119], ["As", 0.1324, 0.8608, 0.4138], ["As", 0.3913, 0.6389, 0.4194], ["As", 0.6308, 0.3715, 0.4184], ["As", 0.8934, 0.1331, 0.4115], ["As", 0.623, 0.8809, 0.4189], ["As", 0.8912, 0.6232, 0.4124], ["Ga", 0.9975, 0.2488, 0.362], ["In", 0.2543, 0.0011, 0.3681], ["Ga", 0.0064, 0.7553, 0.3664], ["In", 0.2682, 0.517, 0.3658], ["Ga", 0.5059, 0.2568, 0.3668], ["In", 0.7529, 0.0018, 0.3681], ["Ga", 0.506, 0.7581, 0.3695], ["In", 0.7519, 0.5, 0.3671], ["As", 0.1151, 0.125, 0.3205], ["As", 0.385, 0.375, 0.3205], ["As", 0.1151, 0.625, 0.3205], ["As", 0.385, 0.875, 0.3205], ["As", 0.6151, 0.125, 0.3205], ["As", 0.885, 0.375, 0.3205], ["As", 0.6151, 0.625, 0.3205], ["As", 0.885, 0.875, 0.3205], ["Ga", 0.0, 0.0, 0.2747], ["In", 0.25, 0.25, 0.2747], ["Ga", 0.0, 0.5, 0.2747], ["In", 0.25, 0.75, 0.2747], ["Ga", 0.5, 0.0, 0.2747], ["In", 0.75, 0.25, 0.2747], ["Ga", 0.5, 0.5, 0.2747], ["In", 0.75, 0.75, 0.2747], ["As", 0.1151, 0.375, 0.2289], ["As", 0.385, 0.125, 0.2289], ["As", 0.1151, 0.875, 0.2289], ["As", 0.385, 0.625, 0.2289], ["As", 0.6151, 0.375, 0.2289], ["As", 0.885, 0.125, 0.2289], ["As", 0.6151, 0.875, 0.2289], ["As", 0.885, 0.625, 0.2289], ["Ga", 0.0, 0.25, 0.1831], ["In", 0.25, 0.0, 0.1831], ["Ga", 0.0, 0.75, 0.1831], ["In", 0.25, 0.5, 0.1831], ["Ga", 0.5, 0.25, 0.1831], ["In", 0.75, 0.0, 0.1831], ["Ga", 0.5, 0.75, 0.1831], ["In", 0.75, 0.5, 0.1831], ["As", 0.1151, 0.125, 0.1373], ["As", 0.385, 0.375, 0.1373], ["As", 0.1151, 0.625, 0.1373], ["As", 0.385, 0.875, 0.1373], ["As", 0.6151, 0.125, 0.1373], ["As", 0.885, 0.375, 0.1373], ["As", 0.6151, 0.625, 0.1373], ["As", 0.885, 0.875, 0.1373], ["Ga", 0.0075, 0.9911, 0.093], ["In", 0.2373, 0.2649, 0.0903], ["Ga", 0.9925, 0.5054, 0.0894], ["In", 0.2446, 0.757, 0.0906], ["Ga", 0.4884, 0.0038, 0.0918], ["In", 0.7443, 0.2605, 0.0902], ["Ga", 0.4986, 0.5014, 0.0891], ["In", 0.7601, 0.7359, 0.0902], ["As", 0.0776, 0.3588, 0.0462], ["As", 0.3709, 0.13, 0.0446], ["As", 0.1132, 0.8791, 0.0394], ["As", 0.3631, 0.6135, 0.0447], ["As", 0.6192, 0.3801, 0.0367], ["As", 0.8671, 0.1009, 0.055], ["As", 0.5806, 0.8439, 0.0538], ["As", 0.868, 0.6055, 0.0385], ["Ga", 0.9386, 0.1715, 0.9915], ["In", 0.2135, 0.0461, 0.9957], ["Ga", 0.9951, 0.7331, 0.9998], ["In", 0.2022, 0.4986, 0.0061], ["Ga", 0.5141, 0.2241, 0.0022], ["In", 0.7158, 0.9758, 0.0168], ["Ga", 0.4636, 0.7443, 0.0008], ["In", 0.6926, 0.3791, 0.9548], ["Al", 0.7313, 0.6853, 0.6159], ["O", 0.1051, 0.0215, 0.8764], ["O", 0.7199, 0.5621, 0.8548], ["O", 0.9399, 0.2115, 0.6877], ["O", 0.571, 0.472, 0.9168], ["Al", 0.581, 0.2734, 0.8062], ["O", 0.1125, 0.4865, 0.56], ["O", 0.8261, 0.7956, 0.6043], ["O", 0.6995, 0.6601, 0.9244], ["Al", 0.9474, 0.4255, 0.7637], ["Al", 0.3301, 0.8769, 0.8149], ["Al", 0.3427, 0.5914, 0.5798], ["O", 0.2747, 0.0803, 0.5566], ["Al", 0.8793, 0.0476, 0.5347], ["O", 0.9109, 0.3742, 0.553], ["O", 0.4502, 0.227, 0.7757], ["Al", 0.5877, 0.5943, 0.8869], ["O", 0.1636, 0.8657, 0.513], ["O", 0.8089, 0.3923, 0.8979], ["O", 0.3858, 0.4429, 0.5847], ["N", 0.9577, 0.4833, 0.7032], ["O", 0.9403, 0.4465, 0.8241], ["O", 0.222, 0.6661, 0.5988], ["Al", 0.1902, 0.175, 0.589], ["O", 0.7183, 0.3356, 0.812], ["Al", 0.8411, 0.1135, 0.9058], ["Al", 0.8108, 0.9473, 0.6765], ["Al", 0.6763, 0.5059, 0.6756], ["Al", 0.1085, 0.4384, 0.7014], ["Al", 0.4294, 0.4349, 0.6404], ["O", 0.4741, 0.6676, 0.5698], ["Al", 0.3659, 0.1261, 0.8], ["O", 0.6169, 0.1226, 0.8209], ["O", 0.3883, 0.9879, 0.7824], ["O", 0.1273, 0.5849, 0.4737], ["Al", 0.4445, 0.6438, 0.7772], ["O", 0.5519, 0.8964, 0.7145], ["O", 0.0452, 0.4219, 0.9319], ["O", 0.3169, 0.0381, 0.6586], ["Al", 0.0886, 0.6193, 0.5826], ["Al", 0.2052, 0.4857, 0.7766], ["N", 0.3787, 0.141, 0.856], ["Al", 0.6995, 0.0306, 0.79], ["O", 0.0964, 0.607, 0.7992], ["O", 0.2366, 0.4004, 0.821], ["O", 0.5237, 0.2715, 0.9462], ["Al", 0.0328, 0.9765, 0.7417], ["O", 0.223, 0.7347, 0.6848], ["Al", 0.3452, 0.179, 0.6704], ["O", 0.1742, 0.2604, 0.8905], ["Al", 0.8528, 0.9159, 0.9399], ["Al", 0.5785, 0.6096, 0.5354], ["O", 0.7515, 0.9698, 0.5412], ["Al", 0.7936, 0.4289, 0.8441], ["O", 0.608, 0.1223, 0.4861], ["O", 0.0255, 0.1179, 0.759], ["Al", 0.4895, 0.2761, 0.7246], ["Al", 0.6224, 0.7628, 0.6965], ["N", 0.1698, 0.5399, 0.8823], ["O", 0.9347, 0.8028, 0.9534], ["O", 0.9283, 0.9505, 0.6452], ["O", 0.6233, 0.6434, 0.4837], ["N", 0.0065, 0.8163, 0.75], ["Al", 0.076, 0.7571, 0.7955], ["O", 0.799, 0.4971, 0.768], ["Al", 0.1491, 0.8945, 0.8593], ["O", 0.6169, 0.9009, 0.7979], ["Al", 0.1147, 0.1339, 0.9121], ["O", 0.1883, 0.8571, 0.8046], ["Al", 0.0069, 0.8527, 0.5276], ["O", 0.104, 0.3601, 0.652], ["Al", 0.2696, 0.2683, 0.8477], ["Al", 0.88, 0.3537, 0.6792], ["N", 0.3162, 0.8738, 0.8724], ["O", 0.0652, 0.381, 0.4868], ["O", 0.7634, 0.8262, 0.7041], ["O", 0.7868, 0.5823, 0.6483], ["O", 0.426, 0.6107, 0.8737], ["O", 0.8684, 0.9741, 0.8875], ["O", 0.3867, 0.8267, 0.623], ["Al", 0.8097, 0.6521, 0.887], ["O", 0.7016, 0.2798, 0.5401], ["O", 0.9066, 0.1811, 0.5074], ["N", 0.4747, 0.7663, 0.9454], ["O", 0.4222, 0.786, 0.7906], ["O", 0.5882, 0.6452, 0.7957], ["O", 0.5725, 0.4601, 0.6433], ["Al", 0.6623, 0.7686, 0.8231], ["Al", 0.6228, 0.7897, 0.9294], ["O", 0.001, 0.547, 0.6181], ["O", 0.9539, 0.9643, 0.4935], ["O", 0.7873, 0.7789, 0.8582], ["Al", 0.7523, 0.8205, 0.5547], ["O", 0.8341, 0.9505, 0.799], ["Al", 0.4798, 0.3593, 0.9049], ["O", 0.2009, 0.1997, 0.7048], ["O", 0.2576, 0.0641, 0.9335], ["O", 0.5431, 0.2949, 0.8603], ["O", 0.0247, 0.7464, 0.5685], ["O", 0.6582, 0.6197, 0.714], ["Al", 0.2538, 0.7793, 0.6315], ["O", 0.4002, 0.3292, 0.6828], ["Al", 0.0885, 0.7972, 0.6972], ["O", 0.1367, 0.8716, 0.628], ["Al", 0.6839, 0.0176, 0.5919], ["O", 0.6181, 0.8735, 0.5826], ["O", 0.9874, 0.7338, 0.6631], ["Al", 0.5467, 0.143, 0.8705], ["Al", 0.1385, 0.2235, 0.7575], ["O", 0.8685, 0.2925, 0.7547], ["Al", 0.4972, 0.8954, 0.7649], ["N", 0.8278, 0.1242, 0.5887], ["Al", 0.1791, 0.9978, 0.6546], ["O", 0.8568, 0.2937, 0.9681], ["Al", 0.9327, 0.5916, 0.6632], ["O", 0.2231, 0.5256, 0.7211], ["O", 0.0974, 0.6316, 0.9724], ["Al", 0.1816, 0.4832, 0.5112], ["Al", 0.0445, 0.5387, 0.846], ["O", 0.9523, 0.6064, 0.8875], ["O", 0.1285, 0.9459, 0.7028], ["O", 0.6106, 0.1018, 0.9894], ["O", 0.2875, 0.374, 0.5015], ["Al", 0.013, 0.4033, 0.5966], ["N", 0.0982, 0.374, 0.755], ["O", 0.4362, 0.6561, 0.7239], ["Al", 0.4078, 0.3891, 0.534], ["Al", 0.6084, 0.0491, 0.6993], ["Al", 0.9563, 0.0632, 0.6111], ["N", 0.7121, 0.1013, 0.739], ["O", 0.8794, 0.3468, 0.6248], ["O", 0.741, 0.3834, 0.6972], ["O", 0.6883, 0.0101, 0.6529], ["Al", 0.2484, 0.9956, 0.5098], ["Al", 0.9999, 0.2918, 0.5225], ["O", 0.9587, 0.2014, 0.8989], ["O", 0.9808, 0.9598, 0.5691], ["Al", 0.3092, 0.5169, 0.8531], ["O", 0.4929, 0.1452, 0.6958], ["O", 0.5722, 0.7632, 0.8723], ["N", 0.6993, 0.9093, 0.9499], ["O", 0.0938, 0.2646, 0.5648], ["O", 0.8923, 0.9907, 0.7215], ["O", 0.774, 0.7391, 0.7805], ["O", 0.3256, 0.2188, 0.6139], ["Al", 0.1999, 0.3967, 0.9142], ["Al", 0.9297, 0.3344, 0.9222], ["Al", 0.0838, 0.219, 0.6693], ["O", 0.5041, 0.0289, 0.9071], ["Al", 0.7352, 0.363, 0.7545], ["O", 0.0192, 0.8159, 0.844], ["Al", 0.4061, 0.1399, 0.5765], ["O", 0.6925, 0.1343, 0.9021], ["Al", 0.8475, 0.8461, 0.7522], ["Al", 0.5885, 0.1889, 0.5345], ["O", 0.3865, 0.9673, 0.493], ["Al", 0.513, 0.7848, 0.6037], ["O", 0.2289, 0.1844, 0.7981], ["Al", 0.318, 0.6193, 0.6951], ["O", 0.6072, 0.7303, 0.6437], ["O", 0.8653, 0.0593, 0.9577], ["Al", 0.8147, 0.2791, 0.5785], ["O", 0.6943, 0.6654, 0.5634], ["Al", 0.9788, 0.8307, 0.614], ["Al", 0.0654, 0.5725, 0.9243], ["O", 0.2897, 0.5917, 0.5261], ["O", 0.3318, 0.5673, 0.7984], ["O", 0.5153, 0.4806, 0.5142], ["O", 0.2763, 0.417, 0.9589], ["Al", 0.4181, 0.757, 0.8921], ["N", 0.0974, 0.1128, 0.6289], ["O", 0.4504, 0.2459, 0.539], ["O", 0.5549, 0.1, 0.579], ["O", 0.347, 0.3869, 0.8829], ["Al", 0.8754, 0.1484, 0.7349], ["Al", 0.354, 0.026, 0.8948], ["O", 0.1623, 0.0937, 0.479], ["Al", 0.711, 0.6123, 0.7648], ["O", 0.586, 0.3585, 0.7534], ["Al", 0.8853, 0.886, 0.8456], ["Al", 0.6234, 0.0442, 0.9394], ["O", 0.0809, 0.1463, 0.968], ["O", 0.3567, 0.5627, 0.6474], ["O", 0.8556, 0.7797, 0.5158]]}, "definitions": "The barrier for holes is the channel's valence edge less the insulator's, and that for electrons is the insulator's conduction edge less the channel's. By our own rule, the glass's valence edge passes over one filled level for every 20 anions, which in oxides usually puts it 0.2 to 0.7 eV under the highest, and with nitrogen can put it further. Its conduction edge passes over up to as many empty levels that are spread over fewer than ten atoms.", "run_times": ["r²SCAN and HSE06 on the channel's crystal in our DFT code (8 atoms): 279 s on 16 vCPUs (AMD EPYC).", "melt, quench and vibrations of the glass with PET-MAD, 6 runs (124 atoms): 1,336 to 3,092 s each on 4 vCPUs (AMD EPYC, Intel Xeon).", "r²SCAN relaxation of the glass in our DFT code, 6 runs (124 atoms): 96 to 401 s each on 16 vCPUs (AMD EPYC, Intel Xeon).", "levels of the glass in our DFT code, once with HSE06 and twice with dielectric-dependent PBE0, 6 runs (124 atoms): 102 to 258 s each on 16 vCPUs (AMD EPYC, Intel Xeon).", "melt and quench of the insulator on the channel with PET-MAD, 10 runs (272 atoms): 821 to 1,471 s each on 16 vCPUs (AMD EPYC, Intel Xeon).", "r²SCAN relaxation of the stack in our DFT code, 10 runs (272 atoms): 190 to 401 s each on 16 vCPUs (AMD EPYC)."]}